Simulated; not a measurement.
{"formula": "Ba3Al2S6", "space_group": "C2/c", "property": "Seebeck coefficient against doping and temperature", "of": {"carriers": "electrons"}, "method": {"name": "Boltzmann equation at a constant relaxation time, on r²SCAN's bands with spin–orbit coupling and without rVV10", "program": "The DFT code and BoltzTraP2 26.3.1", "known_error": "In our only tests with gaps over 1 eV in r²SCAN, on three oxides and TiCoSb, whose gaps reach 2.2 eV, it fell short of all 14 measured coefficients, typically by a third. Our checks add no k-points between the lines that a note describes, so a value can occasionally be off by several times what they show, above all where many bands cross near an edge, as in a supercell."}, "notes": ["Each mass is that of one parabolic band with as many electrons and the same conductivity or Seebeck coefficient.", "The values without an axis are for grains of all orientations side by side. In so low a symmetry the axes are the conductivity's principal ones, which are found anew at each doping and temperature.", "While one sign of carrier conducts, the coefficient depends on how the relaxation time changes with energy, and not on its length. The second set of values has scattering in proportion to the density of states, which in doped crystals missed measurements by more, nearly always falling short, and sometimes had the wrong sign.", "The highest power factor is sought among the dopings of 10¹⁷ to 10²¹ per cm³ that give the coefficient the carriers' own sign, and leave the Fermi level within 0.5 eV of the gap.", "Doping only moves the Fermi level in the static crystal's bands, which is crude at 10²¹ per cm³. Phonon drag and polarons are left out, and whether the crystal can be so doped or so heated isn't calculated.", "The remaining notes are on the crystal's structure and ground state.", "The gap in r²SCAN+rVV10 is typically 20 to 30% too narrow, by our tests."], "values": {"net_doping_per_cm3": [1e+18, 1e+19, 1e+20, 1e+21], "seebeck_coefficient_microvolt_per_K": {"300 K": [-603, -405, -212, -65], "600 K": [-686, -488, -292, -111], "900 K": [-729, -530, -333, -142]}, "seebeck_coefficient_with_scattering_by_density_of_states_microvolt_per_K": {"300 K": [-563, -365, -173, -22], "600 K": [-642, -444, -248, -79], "900 K": [-692, -494, -297, -117]}, "seebeck_coefficient_by_axis_microvolt_per_K": {"best conducting": {"300 K": [-588, -390, -195, -78], "600 K": [-694, -496, -301, -123], "900 K": [-738, -539, -342, -150]}, "second": {"300 K": [-598, -400, -211, -69], "600 K": [-667, -469, -275, -112], "900 K": [-721, -523, -327, -139]}, "third": {"300 K": [-646, -447, -250, -37], "600 K": [-700, -501, -300, -86], "900 K": [-723, -525, -326, -132]}}, "conductivity_over_relaxation_time_1e18_per_ohm_m_s": {"300 K": [0.017, 0.17, 1.6, 12], "600 K": [0.013, 0.13, 1.3, 10], "900 K": [0.01, 0.1, 1.0, 8.6]}, "conductivity_over_relaxation_time_by_axis_1e18_per_ohm_m_s": {"best conducting": {"300 K": [0.021, 0.21, 2.0, 14], "600 K": [0.016, 0.16, 1.5, 13], "900 K": [0.013, 0.13, 1.3, 11]}, "second": {"300 K": [0.02, 0.2, 1.9, 12], "600 K": [0.014, 0.14, 1.3, 10], "900 K": [0.011, 0.11, 1.0, 8.7]}, "third": {"300 K": [0.0095, 0.095, 0.99, 8.4], "600 K": [0.0093, 0.092, 0.91, 6.7], "900 K": [0.0076, 0.075, 0.74, 5.7]}}, "fermi_level_above_the_conduction_band_bottom_eV": {"300 K": [-0.12, -0.06, 0.0, 0.12], "600 K": [-0.3, -0.19, -0.06, 0.1], "900 K": [-0.5, -0.33, -0.14, 0.07]}, "conductivity_mass_in_electron_masses": {"300 K": [1.7, 1.7, 1.7, 2.4], "600 K": [2.2, 2.2, 2.2, 2.8], "900 K": [2.7, 2.7, 2.8, 3.3]}, "seebeck_mass_in_electron_masses": {"300 K": [2.3, 2.3, 2.3, 2.2], "600 K": [2.2, 2.2, 2.2, 2.0], "900 K": [2.1, 2.1, 2.0, 1.9]}, "highest_power_factor_over_relaxation_time_1e10_W_per_m_K2_s": {"300 K": 7.9, "600 K": 15, "900 K": 19}, "doping_at_that_power_factor_per_cm3": {"300 K": 2e+20, "600 K": 4e+20, "900 K": 6e+20}, "seebeck_coefficient_at_that_power_factor_microvolt_per_K": {"300 K": -160, "600 K": -173, "900 K": -182}, "gap_of_these_bands_eV": 3.43}, "structure": {"cell": {"a": 9.053, "b": 14.452, "c": 8.983, "beta": 91.94}, "sites": [["Ba", "4e", 0, 0.0358, 0.25], ["Ba", "8f", 0.0987, 0.3627, 0.01], ["Al", "8f", 0.1831, 0.1652, 0.5672], ["S", "8f", 0.0587, 0.1433, 0.9565], ["S", "8f", 0.1833, 0.4503, 0.3366], ["S", "8f", 0.2273, 0.3069, 0.6675]], "relaxed_in": "r²SCAN+rVV10", "starting_structure": "a guess, made by putting other elements into another crystal's structure, and relaxing or resizing it with learned potentials"}, "ground_state": {"method": "r²SCAN+rVV10", "program": "dft", "energy_above_hull_meV_per_atom": 3, "magnetic_order": "none"}, "notes_on_the_results": {"notes": ["The bands have a gap of 3.43 eV, against a gap of 3.43 eV without spin–orbit coupling.", "Within 0.3 eV of their bottom, the conduction bands have minima at a point near k = (0, 0.29, 0) (2 valleys), at a point near k = (0.25, 0, 0) (2 valleys, 0.15 eV higher) and at Γ (one valley, 0.28 eV higher). Here k is in the reciprocal axes of the conventional cell. Valleys with a barrier of under 15 meV between them count as one. Where two bands cross, the interpolation can make the crossing look like a valley.", "The sums count the calculated bands' states within 1.2 eV of the band edges, with BoltzTraP2's limit on the Fermi function's argument (fd._FD_XMAX) set to 60. For the second set, our script finds the mean squared velocity at each energy in bins of 0.005 meV, on up to eight randomly shifted k-meshes.", "BoltzTraP2 interpolated the bands from 457 k-points that symmetry leaves distinct, and misses further points near the edges by about 1 meV. The crystal's lattice planes lie up to 9.0 Å apart, so each k-point near a band edge was put on a line of 12 across the zone, at right angles to those planes. As a check, the sums were repeated with lines of half as many, and with a Fourier series that is smoother from one line to the next, each time with other random shifts. That changes the given tables of Seebeck coefficients and conductivities by 2% or less, with a coefficient's size taken as at least 86 μV/K and at most 500."]}, "run_times": {"this_property": ["r²SCAN single point (22 atoms, 16 k-points): 13 s on 4 vCPUs (AMD EPYC).", "r²SCAN single point (22 atoms, 72 k-points): 9 s on 16 vCPUs (AMD EPYC).", "r²SCAN single point with band energies, 3 runs (22 atoms, 16 k-points): from 8 s (bands at 15 k-points) to 13 s (bands at 60 k-points) on 16 vCPUs (AMD EPYC), summing to 32 s.", "r²SCAN+SOC single point with band energies, 3 runs (22 atoms, 16 k-points): from 24 s (bands at 29 k-points) to 3.0 min (bands at 147 k-points) on 16 vCPUs, summing to 4.3 min.", "r²SCAN+SOC single point with band energies, 2 runs (22 atoms, 16 k-points): 1.9 min (bands at 143 k-points) and 2.3 min (bands at 144 k-points) on 16 vCPUs (Intel Xeon).", "BoltzTraP2, band interpolation and Boltzmann transport, 3 runs (22 atoms, 22 bands): from 10 s (457 irreducible k-points) to 14 s (277 irreducible k-points) on 4 vCPUs (AMD EPYC), summing to 36 s.", "BoltzTraP2, band interpolation and search for valleys (22 atoms, 22 bands, 176 irreducible k-points): 2 s on 4 vCPUs (AMD EPYC).", "Together these used 2.5 vCPU-hours."]}}